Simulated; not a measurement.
{"series": "Crystals in Cmcm with 2+4 Ba and 2+4+4 X in the primitive cell: Hall coefficients", "what_changes": "the element X, and at times its site or the structure's type", "about": "These values are gathered from the members' own records, and the series may have further members that aren't given here. A pair of members is compared in the methods that have both. The methods disagree on it if two put it in opposite orders, each by more than any stated margin, and it's otherwise too close to tell if one is within that margin. Signs are counted likewise. A percentage is null where the mean size is within the margin. Agreement between methods doesn't show that they're right.", "quantities": [{"quantity": "the mean weak-field Hall coefficient at 295 K, for equal mean free paths, in 1e-10 m³/C", "methods_and_checks": ["Plane-wave PAW DFT, on perfect crystals at zero pressure, some of which may really be disordered, or stable only at another pressure or temperature. The main method is r²SCAN. Every method takes the main one's 0 K lattice. The transport is semiclassical, and the scattering isn't calculated: all states are assumed to have equal paths. The mean is a third of the Hall tensor's trace, and is negative for electrons. Our Hall coefficients missed their lab check, which was fixed beforehand for equal paths. In 15 nonmagnetic compounds at room temperature, two of them silicides and none an aluminide, the main method's differed from the measured ones by a median 59%, with one sign wrong, and 5 of 14 elements' signs were wrong too. For equal times the compounds' differed by 57%, with no sign wrong. With the phonons' own scattering they differed by 39%, with no sign wrong, in the 14 that gave a value. Most of the measurements are of films or were read off figures, and three doubtful ones were left out. Other studies of three of our worst misses, which we looked for only afterwards, differ from those used by up to tenfold and lie nearer to ours, so these figures may overstate our errors up to twofold."], "members": [{"member": "Ba3Ge5 (Cmcm)", "note": "In HSE06 the program warned of a possible lower state, with a gap or unpaired spins, though true metals can get that warning too. None was searched for. For a field along at least one axis, the Hall coefficient's sign depends on the scattering. In r²SCAN its bands' parts of the mean Hall coefficient for equal paths nearly cancel, so unequal scattering could change even its sign.", "r²SCAN": 2.24, "PBEsol": 2.66, "LAK": 2.03, "HSE06": 2.04, "r²SCAN with spin–orbit coupling": 2.38}, {"member": "Ba3Sn5 (Cmcm)", "note": "In HSE06 the program warned of a possible lower state, with a gap or unpaired spins, though true metals can get that warning too. None was searched for. In r²SCAN its bands' parts of the mean Hall coefficient for equal paths nearly cancel, so unequal scattering could change even its sign.", "r²SCAN": 3.43, "PBEsol": 3.33, "LAK": 3.67, "HSE06": 3.59, "r²SCAN with spin–orbit coupling": 4.11}, {"member": "Ba3Pb5 (Cmcm)", "note": "In HSE06 the program warned of a possible lower state, with a gap or unpaired spins, though true metals can get that warning too. None was searched for. In r²SCAN its bands' parts of the mean Hall coefficient for equal paths nearly cancel, so unequal scattering could change even its sign.", "r²SCAN": 1.87, "PBEsol": 0.851, "LAK": 1.51, "HSE06": 1.62, "r²SCAN with spin–orbit coupling": 8.71}], "agreement": {"margin": 0.05, "all methods": {"on_each_member's_sign": {"agree": 3, "disagree": 0}, "on_each_pair's_order": {"agree": 1, "disagree": 2}}, "PBEsol against r²SCAN": {"on_each_member's_sign": {"agree": 3, "disagree": 0}, "on_each_pair's_order": {"agree": 3, "disagree": 0}, "mean_difference": -0.233, "mean_absolute_difference_as_percent_of_the_mean_size": 20.4, "mean_absolute_difference_in_changes_between_members_as_percent_of_their_mean_size": 92.2}, "LAK against r²SCAN": {"on_each_member's_sign": {"agree": 3, "disagree": 0}, "on_each_pair's_order": {"agree": 3, "disagree": 0}, "mean_difference": -0.11, "mean_absolute_difference_as_percent_of_the_mean_size": 10.7, "mean_absolute_difference_in_changes_between_members_as_percent_of_their_mean_size": 38.5}, "HSE06 against r²SCAN": {"on_each_member's_sign": {"agree": 3, "disagree": 0}, "on_each_pair's_order": {"agree": 3, "disagree": 0}, "mean_difference": -0.0967, "mean_absolute_difference_as_percent_of_the_mean_size": 8.1, "mean_absolute_difference_in_changes_between_members_as_percent_of_their_mean_size": 26.3}, "r²SCAN with spin–orbit coupling against r²SCAN": {"on_each_member's_sign": {"agree": 3, "disagree": 0}, "on_each_pair's_order": {"agree": 1, "disagree": 2}, "mean_difference": 2.55, "mean_absolute_difference_as_percent_of_the_mean_size": 101.6, "mean_absolute_difference_in_changes_between_members_as_percent_of_their_mean_size": 429.5}}}, {"quantity": "the mean weak-field Hall coefficient at 295 K, for equal relaxation times, in 1e-10 m³/C", "methods_and_checks": ["Plane-wave PAW DFT, on perfect crystals at zero pressure, some of which may really be disordered, or stable only at another pressure or temperature. The main method is r²SCAN. Every method takes the main one's 0 K lattice. The transport is semiclassical, and the scattering isn't calculated: all states are assumed to have equal times. The mean is a third of the Hall tensor's trace, and is negative for electrons. Our Hall coefficients missed their lab check, which was fixed beforehand for equal paths. In 15 nonmagnetic compounds at room temperature, two of them silicides and none an aluminide, the main method's differed from the measured ones by a median 59%, with one sign wrong, and 5 of 14 elements' signs were wrong too. For equal times the compounds' differed by 57%, with no sign wrong. With the phonons' own scattering they differed by 39%, with no sign wrong, in the 14 that gave a value. Most of the measurements are of films or were read off figures, and three doubtful ones were left out. Other studies of three of our worst misses, which we looked for only afterwards, differ from those used by up to tenfold and lie nearer to ours, so these figures may overstate our errors up to twofold."], "members": [{"member": "Ba3Ge5 (Cmcm)", "note": "In HSE06 the program warned of a possible lower state, with a gap or unpaired spins, though true metals can get that warning too. None was searched for. For a field along at least one axis, the Hall coefficient's sign depends on the scattering. In r²SCAN its bands' parts of the mean Hall coefficient for equal paths nearly cancel, so unequal scattering could change even its sign.", "r²SCAN": 6.04, "PBEsol": 7.77, "LAK": 5.95, "HSE06": 6.31, "r²SCAN with spin–orbit coupling": 6.44}, {"member": "Ba3Sn5 (Cmcm)", "note": "In HSE06 the program warned of a possible lower state, with a gap or unpaired spins, though true metals can get that warning too. None was searched for. In r²SCAN its bands' parts of the mean Hall coefficient for equal paths nearly cancel, so unequal scattering could change even its sign.", "r²SCAN": 5.47, "PBEsol": 7.45, "LAK": 6.63, "HSE06": 5.91, "r²SCAN with spin–orbit coupling": 7.96}, {"member": "Ba3Pb5 (Cmcm)", "note": "In HSE06 the program warned of a possible lower state, with a gap or unpaired spins, though true metals can get that warning too. None was searched for. In r²SCAN its bands' parts of the mean Hall coefficient for equal paths nearly cancel, so unequal scattering could change even its sign.", "r²SCAN": 5.61, "PBEsol": 6.97, "LAK": 5.86, "HSE06": 5.32, "r²SCAN with spin–orbit coupling": 22.3}], "agreement": {"margin": 0.05, "all methods": {"on_each_member's_sign": {"agree": 3, "disagree": 0}, "on_each_pair's_order": {"agree": 0, "disagree": 3}}, "PBEsol against r²SCAN": {"on_each_member's_sign": {"agree": 3, "disagree": 0}, "on_each_pair's_order": {"agree": 2, "disagree": 1}, "mean_difference": 1.69, "mean_absolute_difference_as_percent_of_the_mean_size": 29.6, "mean_absolute_difference_in_changes_between_members_as_percent_of_their_mean_size": 108.8}, "LAK against r²SCAN": {"on_each_member's_sign": {"agree": 3, "disagree": 0}, "on_each_pair's_order": {"agree": 1, "disagree": 2}, "mean_difference": 0.44, "mean_absolute_difference_as_percent_of_the_mean_size": 8.8, "mean_absolute_difference_in_changes_between_members_as_percent_of_their_mean_size": 219.3}, "HSE06 against r²SCAN": {"on_each_member's_sign": {"agree": 3, "disagree": 0}, "on_each_pair's_order": {"agree": 2, "disagree": 1}, "mean_difference": 0.14, "mean_absolute_difference_as_percent_of_the_mean_size": 5.8, "mean_absolute_difference_in_changes_between_members_as_percent_of_their_mean_size": 128.1}, "r²SCAN with spin–orbit coupling against r²SCAN": {"on_each_member's_sign": {"agree": 3, "disagree": 0}, "on_each_pair's_order": {"agree": 1, "disagree": 2}, "mean_difference": 6.53, "mean_absolute_difference_as_percent_of_the_mean_size": 114.4, "mean_absolute_difference_in_changes_between_members_as_percent_of_their_mean_size": 2857.9}}}, {"quantity": "the transverse magnetoresistance at 295 K, in 10 T and for a path of 10 nm, in %", "methods_and_checks": ["Plane-wave PAW DFT, on perfect crystals at zero pressure, some of which may really be disordered, or stable only at another pressure or temperature. The main method is r²SCAN. Every method takes the main one's 0 K lattice. The transport is semiclassical, and the scattering isn't calculated: all states are assumed to have equal paths. It's a mean over three axes at right angles, and has no lab check."], "members": [{"member": "Ba3Ge5 (Cmcm)", "note": "In HSE06 the program warned of a possible lower state, with a gap or unpaired spins, though true metals can get that warning too. None was searched for.", "r²SCAN": 2.4, "PBEsol": 2.4, "LAK": 2.4, "HSE06": 2.3, "r²SCAN with spin–orbit coupling": 3.0}, {"member": "Ba3Sn5 (Cmcm)", "note": "In HSE06 the program warned of a possible lower state, with a gap or unpaired spins, though true metals can get that warning too. None was searched for.", "r²SCAN": 2.8, "PBEsol": 3.2, "LAK": 2.9, "HSE06": 2.8, "r²SCAN with spin–orbit coupling": 3.2}, {"member": "Ba3Pb5 (Cmcm)", "note": "In HSE06 the program warned of a possible lower state, with a gap or unpaired spins, though true metals can get that warning too. None was searched for.", "r²SCAN": 3.1, "PBEsol": 3.3, "LAK": 3.1, "HSE06": 3.0, "r²SCAN with spin–orbit coupling": 3.0}], "agreement": {"margin": 0.01, "all methods": {"on_each_member's_sign": {"agree": 3, "disagree": 0}, "on_each_pair's_order": {"agree": 1, "disagree": 1, "too_close_to_tell": 1}}, "PBEsol against r²SCAN": {"on_each_member's_sign": {"agree": 3, "disagree": 0}, "on_each_pair's_order": {"agree": 3, "disagree": 0}, "mean_difference": 0.2, "mean_absolute_difference_as_percent_of_the_mean_size": 7.2, "mean_absolute_difference_in_changes_between_members_as_percent_of_their_mean_size": 57.1}, "LAK against r²SCAN": {"on_each_member's_sign": {"agree": 3, "disagree": 0}, "on_each_pair's_order": {"agree": 3, "disagree": 0}, "mean_difference": 0.0333, "mean_absolute_difference_as_percent_of_the_mean_size": 1.2, "mean_absolute_difference_in_changes_between_members_as_percent_of_their_mean_size": 14.3}, "HSE06 against r²SCAN": {"on_each_member's_sign": {"agree": 3, "disagree": 0}, "on_each_pair's_order": {"agree": 3, "disagree": 0}, "mean_difference": -0.0667, "mean_absolute_difference_as_percent_of_the_mean_size": 2.4, "mean_absolute_difference_in_changes_between_members_as_percent_of_their_mean_size": 14.3}, "r²SCAN with spin–orbit coupling against r²SCAN": {"on_each_member's_sign": {"agree": 3, "disagree": 0}, "on_each_pair's_order": {"agree": 1, "disagree": 1, "too_close_to_tell": 1}, "mean_difference": 0.3, "mean_absolute_difference_as_percent_of_the_mean_size": 13.3, "mean_absolute_difference_in_changes_between_members_as_percent_of_their_mean_size": 100.0}}}]}